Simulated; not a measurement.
{"formula": "Ba3Mn2RuO9", "space_group": "R3m", "property": "magnetic ordering temperature, exchange couplings and magnons", "method": {"name": "r²SCAN linear response, with a classical Monte Carlo", "program": "The DFT code and UppASD 6.0.2"}, "notes": ["These values belong to the calculated collinear order, which may well not be the real one, and another order would have others.", "The spins are turned slightly, with all the electrons free to relax, and the energy is mapped on E = −Σ J e·e over pairs of unit vectors, so a positive J favours parallel spins.", "The response leaves out the U with which the crystal was relaxed.", "The model leaves out anisotropy, which can hold a collinear order against a small gain.", "The Curie–Weiss temperature is much rougher than an ordering temperature, and can have the wrong sign where couplings compete.", "A coupling's neighbours are the number of such pairs that an atom of its first site has, on average.", "An element's sites are numbered as they come in the structure.", "The remaining notes are on the crystal's structure and ground state.", "r²SCAN+U can choose the wrong magnetic order, or give one to a crystal that really has none."], "caution": "Some of these results are doubtful; see the notes after them.", "values": {"neel_temperature_K": null, "mean_field_temperature_K": null, "curie_weiss_temperature_K": -368, "model_keeps_the_order": false, "magnon_bandwidth_meV": null, "mean_spins_with_what_they_induce_μB": {"Mn1": 2.86, "Mn2": 2.8, "Ru": 1.82}, "chief_couplings": [{"pair": "Mn1–Mn2", "distance_Å": 2.48, "neighbours": 1, "spins": "opposed", "J_meV": -34.3}, {"pair": "Mn1–Mn2", "distance_Å": 5.68, "neighbours": 2, "spins": "parallel", "J_meV": 1.5}, {"pair": "Mn1–Mn2", "distance_Å": 5.68, "neighbours": 1, "spins": "opposed", "J_meV": 0.8}, {"pair": "Mn1–Ru", "distance_Å": 2.54, "neighbours": 1, "spins": "opposed", "J_meV": -72.1}, {"pair": "Mn1–Ru", "distance_Å": 5.64, "neighbours": 1, "spins": "opposed", "J_meV": -1.2}, {"pair": "Mn1–Ru", "distance_Å": 5.64, "neighbours": 2, "spins": "parallel", "J_meV": -0.4}, {"pair": "Mn2–Ru", "distance_Å": 3.9, "neighbours": 2, "spins": "opposed", "J_meV": -25.5}, {"pair": "Mn2–Ru", "distance_Å": 3.9, "neighbours": 1, "spins": "parallel", "J_meV": -4.7}, {"pair": "Ru–Ru", "distance_Å": 5.71, "neighbours": 2, "spins": "parallel", "J_meV": -1.6}, {"pair": "Ru–Ru", "distance_Å": 5.71, "neighbours": 4, "spins": "opposed", "J_meV": 1.2}]}, "structure": {"cell": {"a": 5.711, "c": 21.327}, "sites": [["Ba", "3a", 0, 0, 0], ["Ba", "3a", 0, 0, 0.217], ["Ba", "3a", 0, 0, 0.4371], ["Mn", "3a", 0, 0, 0.7204], ["Mn", "3a", 0, 0, 0.8366], ["Ru", "3a", 0, 0, 0.6014], ["O", "9b", 0.1466, 0.8534, 0.7776], ["O", "9b", 0.1706, 0.8294, 0.5508], ["O", "9b", 0.1831, 0.8169, 0.3302]], "relaxed_in": "r²SCAN+U (U = 1.7 eV on Mn)", "starting_structure": "a calculated one from the Materials Project"}, "ground_state": {"method": "r²SCAN+U", "program": "dft", "energy_above_hull_meV_per_atom": 12, "magnetic_order": "antiferromagnetic", "kind_of_order_is_decided_in_this_method": false}, "notes_on_the_results": {"notes": ["In this calculation it is an insulator, with a gap of 0.48 eV. That is judged on a k-mesh, between whose points so narrow a gap may close. The moment on O2 (0.16 μB) counts as induced, and not as a spin. Induced moments are by Hirshfeld's partitioning.", "All of one atom's couplings add up to: Mn1 +109, Mn2 +80.3, Ru +110 meV. In such a sum each counts as positive where it favours this order. The model fades them out between 7 and 14 Å, and each sum is of the faded ones, though the chief couplings are given whole. Pairs that the crystal's symmetry relates have different couplings in this order, which no Heisenberg model on a rigid lattice would give. One cause may be that the order strains the cell, so that the pairs' lengths differ from those listed by up to 0.04 Å. The couplings are therefore averaged, and then add up to: Mn1 +108, Mn2 +53.1, Ru +88.5 meV. In the model, parallel spins lie 95 meV per spin above this order, with the structure held.", "Cooled in UppASD, the model ends in another collinear order, 13 meV per spin below this order. That gain is 23.3% of the cooled state's energy. In that state the Mn2–Ru pairs at 3.90 Å that are parallel in this order have a mean cosine of −1.00, and the Mn1–Mn2 pairs at 5.68 Å that are opposed in this order have a mean cosine of +1.00. That is for the averaged couplings. With those that were calculated, a small turn lowers this order's energy.", "In a classical Monte Carlo (UppASD) the cooled state orders at 194 K, against 424 K in mean field. Since that state isn't the collinear order that was calculated, neither of its temperatures is given as a value. Couplings from small turns may not hold so far from the calculated order, so they suggest only that turning some spins would lower it.", "The response is on a k-mesh of 72 points, with a smearing of 0.05 eV.", "With the same couplings, quantum spins that all had one S would have mean-field and Curie–Weiss temperatures (S + 1)/S times as large as these classical ones. But the model's moments differ in size, and if the real spins do too, no such factor holds.", "For Cr, Mn, Fe and Ni, r²SCAN's couplings are usually too strong (judging by Alaei et al., arXiv:2504.15764). Classical spins order too low, which partly hides that in the temperature.", "The remaining notes are on the crystal's structure and ground state.", "The magnetic order is in doubt, since the runs that ranked the orders may have filled the orbitals differently.", "In its magnetic order, a distortion strains the crystal by up to 0.7% and shifts atoms by up to 0.03 Å, which is averaged out in the structure that is given.", "The crystal has moments on Ru, which has no U, and in our tests on such compounds the gap in r²SCAN+U was typically a third of HSE06's.", "The ground state leaves out spin–orbit coupling, which is strong on Ru, and can change or remove the moments, and with them the order and any gap."]}, "run_times": {"this_property": ["r²SCAN single point (30 atoms, 36 k-points, spin-polarised, light settings): 28 s on 16 vCPUs (AMD EPYC).", "r²SCAN single point with exchange couplings (30 atoms, 72 k-points, spin-polarised): 11 min on 16 vCPUs (Intel Xeon).", "UppASD, classical Heisenberg Monte Carlo temperature scan with the model's ground state (6 spins and 506 couplings per cell, supercells of some thousands of spins): 1.9 min on 2 vCPUs (AMD EPYC).", "Together these used 3.0 vCPU-hours."]}}